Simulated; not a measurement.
{"formula": "Ca2RuPt3Ge4", "space_group": "P-4m2", "property": "Bader charges", "method": {"name": "r²SCAN, with Bader's analysis of the density", "program": "our DFT code", "known_error": "In our tests on over 100 crystals, our DFT code's and VASP's mean charges of an element differed by 0.01 e in the median, and by about 0.3 e at most, in perchlorates, where our DFT code's match a calculation with all the electrons."}, "notes": ["Sites are numbered by element in the order of the structure's list, and are given only where an element's atoms differ by 0.05 e or more.", "A Bader charge is not an oxidation state: in a salt it's usually smaller, and in an alloy it also counts how the atoms share the space.", "Our own script averages the atoms' charges, and gives any maximum of the density on a bond between two like atoms of a non-metal or metalloid to those atoms.", "Electrons between the atoms, as in an electride, count as an atom's unless the density has a maximum there.", "The values leave out spin–orbit coupling."], "values": {"mean_charges_e": {"Ca": 1.45, "Ru": -0.39, "Pt": -1.21, "Ge": 0.28}, "charges_of_unlike_sites_e": {"Pt1": -1.0, "Pt2": -1.32, "Ge1": 0.39, "Ge2": 0.38, "Ge3": 0.18}, "mean_basin_volumes_Å3": {"Ca": 13.4, "Ru": 19.7, "Pt": 24.4, "Ge": 16.1}}, "structure": {"cell": {"a": 4.215, "c": 10.36}, "sites": [["Ca", "2g", 0, 0.5, 0.2508], ["Ru", "1a", 0, 0, 0], ["Pt", "1b", 0.5, 0.5, 0], ["Pt", "2g", 0, 0.5, 0.632], ["Ge", "1c", 0.5, 0.5, 0.5], ["Ge", "1d", 0, 0, 0.5], ["Ge", "2g", 0, 0.5, 0.8728]], "relaxed_in": "r²SCAN", "starting_structure": "a calculated one from the Alexandria database"}, "ground_state": {"method": "r²SCAN", "program": "our DFT code", "energy_above_hull_meV_per_atom": 0, "magnetic_order": "none"}, "run_times": {"this_property": ["Our DFT code, r²SCAN single point with Bader charges (10 atoms, 486 k-points): 45 s on 4 vCPUs (AMD EPYC)."]}}